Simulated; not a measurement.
{"formula": "Cu2CdSnSe4", "space_group": "I-42m", "property": "relaxed structure and ground state", "method": {"name": "LDA", "program": "dft", "in_general": "The crystal is relaxed with density functional theory in a plane-wave PAW code, using LDA, the local density approximation, with spin. DFT starts from a learned potential's guess (PET-MAD or PET-OMat) where that lies near the starting structure, and from the starting structure too where the guess goes far. A few collinear magnetic orders are tried wherever a moment survives, and the relaxation keeps the starting symmetry unless such an order lowers it. All this is at 0 K, for perfectly ordered crystals, without zero-point energy, spin–orbit coupling, a Hubbard U or long-range dispersion forces.", "caveats": ["Its PAW files were made for PBE, and in tests two programs' LDA formation energies typically differed by 0.01 eV per atom, and by 0.02 in oxides."]}, "structure": {"cell": {"a": 5.736, "c": 11.287}, "sites": [["Cu", "4d", 0, 0.5, 0.25], ["Cd", "2a", 0, 0, 0], ["Sn", "2b", 0, 0, 0.5], ["Se", "8i", 0.247, 0.247, 0.3573]], "relaxed_in": "LDA", "starting_structure": "a measured one from the Crystallography Open Database", "before_relaxation": {"space_group": "I-42m", "cell": {"a": 5.834, "c": 11.404}, "sites": [["Cu", "4d", 0, 0.5, 0.25], ["Cd", "2a", 0, 0, 0], ["Sn", "2b", 0, 0, 0.5], ["Se", "8i", 0.2379, 0.2379, 0.3624]]}}, "values": {"volume_Å3_per_atom": 23.21, "density_g_per_cm3": 6.03, "formation_energy_eV_per_atom": -0.325, "band_gap_eV": 0.0, "magnetic_order": "none"}, "measured": ["Measured at an unlisted temperature: a = 5.834 Å and c = 11.404 Å (Olekseyuk et al., Journal of Alloys and Compounds 340, 141, 2002; COD 1531985). The relaxed volume is 4.3% smaller. In the measured cell, the relaxed fractional coordinates put every atom within 0.10 Å of its measured place."], "notes_on_the_results": {"notes": ["Relaxed Cu₂CdSnSe₄: space group I-42m, 8 atoms in the primitive cell, 23.21 Å³ per atom, 6.03 g/cm³", "Neighbours: Cu has 4 Se at 2.36 Å [CuSe₄ tetrahedron, angles 105 to 118°]. Cd has 4 Se at 2.61 Å [CdSe₄ tetrahedron, angles 104 to 112°]. Sn has 4 Se at 2.57 Å [SnSe₄ tetrahedron, angles 102 to 113°]. Se has 2 Cu at 2.36 Å, 1 Sn at 2.57 Å and 1 Cd at 2.61 Å.", "Formation energy: −0.325 eV per atom, from fcc Cu (space group Fm-3m), hcp Cd (space group P6_3/mmc), white Sn (space group I4_1/amd; LDA puts this form 18 meV per atom lower than grey Sn) and trigonal Se (space group P3_121).", "Magnetism: no moments. No lower state came from starting with parallel spins.", "Band gap (LDA): none, or under 0.05 eV, as the valence and conduction bands touch or nearly do. The density of states at the Fermi level, averaged over about 0.1 eV, is under 0.02 per eV per atom."]}, "run_times": {"this_calculation": ["LDA single point, 5 runs (8 atoms): from 7 s (200 k-points, light settings) to 15 s (75 k-points, spin-polarised) on 4 vCPUs, summing to 56 s.", "LDA relaxation (8 atoms, 200 k-points, 5 steps): 32 s on 4 vCPUs (Intel Xeon).", "LDA single point with band energies, 2 runs (8 atoms, 245 k-points): 15 s (bands at 3 k-points) and 40 s (bands at 105 k-points) on 4 vCPUs (Intel Xeon).", "LDA single point with band energies (8 atoms, 245 k-points, bands at 392 k-points): 19 s on 16 vCPUs (AMD EPYC).", "Together these used 15 vCPU-minutes."]}}